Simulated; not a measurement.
{"formula": "Na2CoO3", "space_group": "C2/m", "property": "band gap", "method": {"name": "HSE06, without phonons or spin–orbit coupling", "program": "dft", "known_error": "In our tests on 44 magnetic insulators of 3d metals, HSE06 missed the measured gap, mostly an edge of absorption, by 0.7 eV on average, and was usually too wide."}, "notes": ["HSE06's band edges were sought on its k-mesh, at points where the ground state's bands lie at or near their edges, and where its own levels pointed to a narrower gap. So a place that symmetry doesn't fix is usually taken from those bands, and is only rough.", "Excitations within a partly filled d shell can absorb light far below this gap.", "Coordinates of k are in the reciprocal axes of the conventional cell.", "The remaining notes are on the crystal's structure and ground state.", "r²SCAN+U can choose the wrong magnetic order, or give one to a crystal that really has none."], "values": {"band_gap_eV": 2.73, "gap_type": "indirect", "valence_top_at": "zone-boundary point k = (0, 1, 0)", "conduction_bottom_at": "near k = (0.19, 1, 0.25)", "least_direct_gap_eV": 2.86, "least_direct_gap_at": "near k = (0.11, 0.99, 0.16)", "sizes_of_the_largest_moments_within_atomic_spheres_μB": {"Co": 1.0}}, "structure": {"cell": {"a": 5.151, "b": 8.874, "c": 5.576, "beta": 108.92}, "sites": [["Na", "2a", 0, 0, 0], ["Na", "2d", 0, 0.5, 0.5], ["Na", "4g", 0, 0.344, 0], ["Co", "4h", 0, 0.1711, 0.5], ["O", "4i", 0.1894, 0, 0.6973], ["O", "8j", 0.2502, 0.1916, 0.3008]], "relaxed_in": "r²SCAN+U (U = 2.3 eV on Co)", "starting_structure": "a calculated one from the Alexandria database"}, "ground_state": {"method": "r²SCAN+U", "program": "dft", "energy_above_hull_meV_per_atom": 43, "band_gap_eV": 1.44, "magnetic_order": "antiferromagnetic"}, "run_times": {"this_property": ["HSE06 single point with band energies (12 atoms, 63 k-points, bands at 7 k-points, spin-polarised): 88 s on 16 vCPUs (Intel Xeon)."]}}